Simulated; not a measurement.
{"formula": "Pt6Ga8Al", "space_group": "R-3", "property": "optical response and colour of a metal", "method": {"name": "r²SCAN", "program": "dft", "known_error": "In our tests on 21 metals, its reflectance near 633 nm missed the measured one by 4 percentage points in the median, but by 19 to 28 in copper, TiN and AuAl₂, and in an earlier test by 38 in VN."}, "notes": ["The spectrum is that of independent particles, without local fields or spin–orbit coupling. The free electrons' damping isn't calculated, but taken as 0.1 eV. The transitions between bands are smeared by 0.1 eV, and their lifetimes, which would smooth peaks and dips, are left out.", "A reflectance is a flat surface's at normal incidence, and the colour is that of its mirror reflection in daylight. They and ε are means over polarisations. The film is free-standing and has that mean ε, and the sunlight is AM1.5G. The sphere is far smaller than the wavelength, and a value for a range is a mean over photon energy. The dip is the lowest clear local minimum from 390 to 750 nm, and its place is only rough.", "The lowest plasmon is taken as the first energy at which ε₁ rises through zero with an ε₂ under 2, or under 5 if that zero is sharp. The strongest peak of energy loss can lie far higher. Over 8 eV ε₁ often grazes zero, so the plasmon can be many eV wide, and another zero could have counted. Its energy hasn't been tested against measurement."], "structure": {"cell": {"a": 7.364, "c": 15.616}, "sites": [["Pt", "18f", -0.0003, 0.332, 0.0544], ["Ga", "6c", 0, 0, 0.3328], ["Ga", "18f", 0.0019, 0.6727, 0.1187], ["Al", "3a", 0, 0, 0]], "relaxed_in": "r²SCAN", "starting_structure": "a calculated one from the Alexandria database"}, "values": {"unscreened_plasma_energy_of_free_electrons_eV": 5.2, "least_unscreened_plasma_energy_over_polarisations_eV": 4.16, "polarisation_of_plasmon_and_onset": "across c", "lowest_plasmon_eV": 15.64, "interband_onset_eV": null, "reflectance_percent": {"450 nm": 51, "550 nm": 47, "633 nm": 46, "650 nm": 45}, "permittivity_at_633_nm": {"ε1": 7.2, "ε2": 16}, "dip_in_reflectance": {"wavelength_nm": 670, "reflectance_percent": 45}, "interband_ε2": {"0.5 eV": 32, "0.75 eV": 23, "1 eV": 13, "1.25 eV": 11, "1.5 eV": 12, "2 eV": 16, "3 eV": 15, "5 eV": 7.8}, "colour_CIELAB": {"L*": 74, "a*": 0, "b*": -4, "C*": 4}, "sunlight_absorbed_by_an_opaque_piece_percent": 45, "daylight_through_a_10_nm_film_percent": 25, "width_of_hyperbolic_range_eV": 0.0, "absorption_of_a_small_sphere_in_water_um2_per_um3": {"400 to 700 nm": 14, "700 to 1350 nm": 8.0}, "mean_interband_ε2_from_800_to_2500_nm": 17}, "ground_state": {"method": "r²SCAN", "program": "dft", "energy_above_hull_meV_per_atom": 22, "magnetic_order": "none"}, "notes_on_the_results": {"notes": ["The free electrons' plasma energy is 5.20 eV (5.7 across c and 4.2 along c). The plasmon is given for light polarised across c, where the crystal conducts best. That polarisation's ε₁ first rises through zero at 1.60 eV, but with an ε₂ of 12 that is too damped to count as a plasmon. The lowest zero that is sharp, or has little loss, is the plasmon at 15.64 eV.", "Up to 8 eV, the mean ε₂ of the transitions between bands has a local peak of 21 at 2.5 eV. For light polarised across c, the ε₂ of the transitions between bands is already over 1 at 0.3 eV, the lowest energy that is looked at, so no onset is given. A clear window, in which it stays under 1 just above the plasmon, is looked for only where the plasmon lies under 5 eV.", "At 633 nm, depending on the polarisation, it reflects 43% across c and 50% along c, a contrast of 7 points.", "The absorption of a small sphere of it in water has no strong, clear peak between 0.5 and 5 eV, but rises to 55 μm² per μm³ by 5 eV. The sphere's plasmon needs ε₁ near −3.5 and a small ε₂.", "From 4.34 eV to 5.60 eV, ε₁ is negative for one polarisation and positive for another, and that is the widest of several such stretches. But to count as hyperbolic it has to be larger in size than ε₂ in both, and no such range is 0.05 eV wide. Within that stretch it comes nearest at 5.26 eV, where ε is 0.53 + 8.4i across c and −0.46 + 7.5i along c."]}, "run_times": {"this_property": ["r²SCAN single point with independent-particle optics (15 atoms, 324 k-points, 213 bands, k·p interpolation between the k-points): 2.3 min on 16 vCPUs (Intel Xeon)."]}}